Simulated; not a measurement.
{"title": "As₂(g) → As₂*, on AlAs(110)", "sort": "adsorption of a growth species", "process": "epitaxy on AlAs from the vapour, or its doping, pretreatment or contamination", "equation": "As₂(g) → As₂*", "surface": "AlAs(110): unreconstructed, and the face of cleavage rather than the usual one of growth. It is clean. In the equation, * marks a group on the surface.", "molecules": ["diarsenic"], "series": [{"series": "adsorption of a growth species, as the crystal changes (reaction: As₂(g) → As₂*; face: (110); cover: none)", "what_changes": "the crystal", "here": "AlAs"}, {"series": "adsorption of a growth species, as the reaction changes (crystal: AlAs; face: (110); cover: none)", "what_changes": "the reaction", "here": "As₂(g) → As₂*"}, {"series": "adsorption of a growth species, as the face changes (reaction: As₂(g) → As₂*; crystal: AlAs; cover: none)", "what_changes": "the face", "here": "(110)"}], "method": {"slab": "The slab has 5 atomic layers, and was built at the bulk's r²SCAN+rVV10 lattice constants. Its lowest layer is held, as is the underside's ending of H. The top's reconstruction and cover were chosen, and weren't tested against others. For this record DFT relaxed all but the 24 held atoms of the slab's 72 (Al₃₀As₃₀H₁₂), in a periodic cell of 12.02 by 11.33 Å at 90° (1.36 nm²) that is 25 Å high.", "dft": "Plane-wave PAW DFT in our DFT code, with a cutoff of 510 eV (around which the plane waves fade out), a 2×2 mesh of k-points shifted from Γ by 0.5 and 0.5 of a step, Gaussian smearing of 0.02 eV and a dipole correction. Each gas is one molecule in a box, at the same cutoff. Structures were converged on r²SCAN+rVV10's own forces, to 0.03 eV/Å unless a doubt says otherwise, by our optimiser, in which a learned potential only chooses the next point. Each energy is then a single point with a search for lower electronic states, magnetic ones included. The values in HSE06-D3(BJ), rev-vdW-DF2, RPBE and ωB97M-V are such single points on r²SCAN+rVV10's structures, and not those methods' own minima or saddles. RPBE has no dispersion term, so can put a state that dispersion binds, as it does a large adsorbed molecule, far too high.", "search": "Where a state's sites or forms were searched, that was done with the potential PET-MAD (PET-MAD-S 1.6, learned from r²SCAN without spin), with D3(BJ) added. DFT relaxed the lowest few, and its lowest is given, passing over any that were seen to have split or swapped atoms. A lower form may exist."}, "known_errors": ["This sort of step hasn't been checked against measurements. Where 17 of our saddles' energies from the gas were set against experiments, mostly for small molecules on silicon and metals, r²SCAN+rVV10 was off by 0.38 eV on average (70% of their mean size), and too low in 16. On the same structures the error was 0.30 eV (55%) in rev-vdW-DF2, 0.28 eV (51%) in RPBE.", "On our structures, mostly of non-metals, VASP's single points repeated 133 of r²SCAN+rVV10's barriers to 0.008 eV on average (1% of their mean size), and 159 reaction energies to 0.012 eV (1%). A finer k-mesh moved such values by under 0.01 eV on average (under 1%), and by 0.17 eV at most.", "Energies are electronic ones, extrapolated to no smearing, with no zero-point, thermal or entropy terms and no spin–orbit coupling. They hold for this slab and coverage, and the slab's size wasn't varied for this case."], "values": [{"quantity": "adsorption energy", "definition": "The energy with the molecule in the lowest place that was found, less that of the surface and the molecule apart, so it's negative where it binds. No path from the gas was calculated.", "eV": {"r²SCAN+rVV10": -1.49, "HSE06-D3(BJ)": -1.83, "rev-vdW-DF2": -1.37, "RPBE": -0.74, "ωB97M-V": -1.11}, "agreement": "The slab's 4 methods with dispersion agree on the sign, and span 0.72 eV, or 48% of r²SCAN+rVV10's value. RPBE, without dispersion, has the same sign as r²SCAN+rVV10."}], "states": {"about": "All of these are r²SCAN+rVV10's, unless a key names another method. An atom's number is its place in the cell, and a bonded neighbour is any atom within about 1.3 times the sum of the covalent radii, which at a saddle can be a mere contact. Bader's charges are left out where their basins were doubtful, and on a slab with covalent bonds between like atoms, where their signs can mislead. Löwdin's are on another scale, and are too positive by the electrons that their orbitals miss, as their mean shows. A slab's gap and edges are those of the whole thin slab at its k-points, surface states and underside included, so they aren't the material's own. Those points omit Γ, so they can overstate even the slab's gap, and serve only to compare states. Where a molecule has no bound empty level, its LUMO is a state of its box. The dipole is the whole cell's, and is positive where its positive end is on top.", "each": [{"state": "the surface", "formula": "Al₃₀As₃₀H₁₂", "forms_relaxed_by_dft": 1, "loewdin_charges_e": {"mean of all atoms": 0.03}, "gap_eV": {"r²SCAN+rVV10": 1.86, "HSE06-D3(BJ)": 2.21}, "band_edges_from_the_vacuum_eV": {"r²SCAN+rVV10": {"highest_filled": -5.8, "lowest_empty": -3.95}, "HSE06-D3(BJ)": {"highest_filled": -6.0, "lowest_empty": -3.8}}, "dipole_e_Å": 0.06}, {"state": "As₂ in the gas", "formula": "As₂", "bonded_neighbours_Å": {"As1": "As2 2.09", "As2": "As1 2.09"}, "loewdin_charges_e": {"As1": 0.06, "As2": 0.06, "mean of all atoms": 0.06}, "homo_lumo_gap_eV": {"r²SCAN+rVV10": 3.47, "HSE06-D3(BJ)": 4.04}}, {"state": "As₂ on the surface", "formula": "Al₃₀As₃₂H₁₂", "forms_relaxed_by_dft": 8, "bonded_neighbours_Å": {"As73": "As74 2.37, As10 2.66, Al8 2.64", "As74": "As73 2.37, As4 2.59, Al7 2.45"}, "loewdin_charges_e": {"As73": -0.03, "As74": 0.07, "mean of all atoms": 0.03}, "gap_eV": {"r²SCAN+rVV10": 1.68, "HSE06-D3(BJ)": 2.04}, "band_edges_from_the_vacuum_eV": {"r²SCAN+rVV10": {"highest_filled": -5.63, "lowest_empty": -3.95}, "HSE06-D3(BJ)": {"highest_filled": -5.82, "lowest_empty": -3.78}}, "dipole_e_Å": 0.02, "positions_Å": "As4 2.15 3.94 15.56; Al7 -0.01 5.34 15.04; Al8 3.93 5.66 15.24; As10 2.13 9.60 15.33; As73 2.92 7.54 16.81; As74 1.28 5.86 17.07"}]}, "run_times": ["relaxations with the learned potential PET-MAD and D3(BJ) (74 atoms): 67 s on 8 vCPUs (Intel Xeon).", "r²SCAN+rVV10 relaxation in our DFT code, with the learned potential PET-MAD choosing the steps, 9 runs (72 to 74 atoms): 89 to 210 s each on 16 vCPUs (AMD EPYC 9755, Intel Xeon 6975P-C, Intel Xeon Platinum 8259CL).", "r²SCAN+rVV10 single point in our DFT code, with a search for lower electronic states, 9 runs (72 to 74 atoms): 76 to 394 s each on 16 vCPUs (AMD EPYC, Intel Xeon).", "rev-vdW-DF2 single point in our DFT code, with a search for lower electronic states, 2 runs (72 to 74 atoms): 50 to 57 s each on 16 vCPUs (AMD EPYC).", "RPBE single point in our DFT code, with a search for lower electronic states, 2 runs (72 to 74 atoms): 85 to 88 s each on 16 vCPUs (Intel Xeon).", "HSE06-D3(BJ) single point in our DFT code, with a search for lower electronic states, 2 runs (72 to 74 atoms): 476 to 546 s each on 16 vCPUs (AMD EPYC, Intel Xeon).", "ωB97M-V single point in our DFT code, with a search for lower electronic states, 2 runs (72 to 74 atoms): 1,465 to 1,593 s each on 16 vCPUs (AMD EPYC).", "r²SCAN+rVV10 relaxation of a molecule in our DFT code, with the learned potential PET-MAD choosing the steps (2 atoms): 14 s on 8 vCPUs (AMD EPYC).", "r²SCAN+rVV10 single point of a molecule in our DFT code, with a search for lower electronic states (2 atoms): 20 s on 8 vCPUs (AMD EPYC).", "rev-vdW-DF2 single point of a molecule in our DFT code, with a search for lower electronic states (2 atoms): 10 s on 8 vCPUs (AMD EPYC).", "RPBE single point of a molecule in our DFT code, with a search for lower electronic states (2 atoms): 8 s on 8 vCPUs (AMD EPYC).", "HSE06-D3(BJ) single point of a molecule in our DFT code, with a search for lower electronic states (2 atoms): 11 s on 8 vCPUs (AMD EPYC).", "ωB97M-V single point of a molecule in our DFT code, with a search for lower electronic states (2 atoms): 32 s on 8 vCPUs (AMD EPYC)."]}